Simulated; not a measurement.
{"compound": "Fe(C4H6O2)(CO)4", "formula": "C8H6FeO6", "g_per_mol": 254.0, "ligands_with_charges_guessed_from_their_bond_lengths": {"C4H6O2": "C=CC(=O)OC, bound by 2 C", "CO": "[C-]#[O+], bound by 1 C"}, "crystal": "The start is a measured structure (at 110 K, Bo Li et al., 2013, doi:10.1021/ic4003737; COD 4334747). As it's used here, it's in P2_1/c and is made of molecules, with 4 C8H6FeO6 in a primitive cell.", "method": "Plane-wave PAW DFT in VASP 6.6.1, at 520 eV, without spin–orbit coupling. rev-vdW-DF2 relaxed the crystal, with its cell and in its starting symmetry unless a mode at Γ proved clearly unstable, and the free molecule. r²SCAN-D4, r²SCAN+rVV10 and, in all but the dearest crystals, PBE0-D4 are single points on those structures. The compound is taken to stay this crystal and to evaporate whole: melting, other crystal forms, the loss of a ligand and decomposition weren't calculated, so a value doesn't show that it can be sublimed. Each molecule is in a cube that keeps it over 9 Å from its images, with a dipole correction. The crystal's k-mesh is 3×3×1 for its energies, in a primitive cell of 5.9×6.3×26.0 Å. PBE0's exact exchange is cut off at 7 Å in both phases. No larger or smaller molecule was tried in the vapour. Its vibrations weren't calculated, so it has no vapour pressure, and the crystal's stability is untested.", "known_errors": ["In a check against measurements, rev-vdW-DF2 met our marks for enthalpies and temperatures, but missed our mark for changes between like compounds. They're mostly halides, carbonyls, cyclopentadienyls and β-diketonates, with no amide or alkoxide. Some vibrations, single points and gases' shapes were redone after its first scores.", "On 69 measured crystals the enthalpy's mean error was 13% in rev-vdW-DF2, 13% in r²SCAN-D4, 19% in r²SCAN+rVV10 and 11% in PBE0-D4, with biases of +8%, +3%, +17% and +3%. Part of that is the measurements', as two of one compound differ by 13% on average, in the 39 that have several. In rev-vdW-DF2 the change between 92 like pairs was off by 14 kJ/mol (81% of its mean size), with the right sign in 40 of the 53 changes of 10 kJ/mol or more.", "On 29, the kelvins at which a measured pressure is reached were off by 8%, 12%, 8% and 12%, in that order of methods, and the pressures by a mean 1.0, 1.6, 1.0 and 1.7 powers of ten. For the 16 metal-organics, hypothetical packings included, log10 of the calculated pressure over the measured one averaged +1.2, +1.9, +0.1 and +2.4, and 9 M(acac)3's entropies of sublimation were 12 to 20% too high, which r²SCAN+rVV10's high enthalpies offset.", "Hypothetical packings were off by 24% in 25 enthalpies and 15% in 6 temperatures, in rev-vdW-DF2. The worst temperature, ZrBr4's, was off by -44%.", "A second DFT program, our DFT code, repeated 44 early crystals' static energies on the same structures. It differed by a mean 1.5% in r²SCAN+rVV10, but was always lower in rev-vdW-DF2: by 4 to 7% for compounds with carbon, and by up to 18% for halides.", "In small crystals, 680 eV (six tested) or finer grids (five) moved the static energies by 0.6% at most. Another 3 Å on the least vacuum and the mesh's least repeat (eleven) moved them by up to 0.3%, or 2% in SbI3. A larger cell for the vibrations moved six crystals' entropies by up to 1.6%, and their lowest optical modes by up to 7%, but in 39 whose first cell had forces of over 0.04 eV/Å it moved the entropy by up to 6%, and in 17 of those a low mode by 10 to 58%. ", "For a random 30 early molecules of over 35 atoms, a longer search of the gas's shapes, from another seed, gained at most 0.6 kJ/mol (0.3% of the static energy). "], "spin": {"net_unpaired_electrons": "0", "about": "No other spin of the crystal's own molecule was calculated."}, "sublimation": [{"change": "Fe(C4H6O2)(CO)4, crystal → Fe(C4H6O2)(CO)4, gas", "static_energy_kJ_per_mol": {"rev-vdW-DF2": 91.5, "r²SCAN-D4": 88.9, "r²SCAN+rVV10": 102.3, "PBE0-D4": 85.2, "range": "17.1 kJ/mol, 19% of their mean size"}, "enthalpy_at_298_K_kJ_per_mol_guessed_as_2RT_less": {"rev-vdW-DF2": 86.6, "r²SCAN-D4": 84.0, "r²SCAN+rVV10": 97.4, "PBE0-D4": 80.3, "range": "17.1 kJ/mol, 20% of their mean size"}}], "parts_of_the_first_static_energy_kJ_per_mol": {"parting_the_rigid_molecules_in_rev-vdW-DF2": 94.4, "their_relaxing_in_the_gas_in_rev-vdW-DF2": -2.8, "the_D4_term_of_r²SCAN-D4": 47.8, "the_D4_term_of_PBE0-D4": 83.5}, "in_rev-vdW-DF2": {"mean_bonds_Å": {"measured": {"Fe–C": 1.91}, "relaxed_crystal": {"Fe–C": 1.897}, "gas": {"Fe–C": 1.897}}, "crystal": {"density_g_per_cm3": 1.746, "short_contacts_between_molecules_Å": {"O···H": 2.35, "O···C": 3.12, "C···C": 3.41, "Fe···O": 3.81}, "space_group": "P2_1/c", "hall_symbol": "-P 2ybc", "cell_Å_and_degrees": [6.295, 5.926, 26.224, 90.0, 99.016, 90.0], "fractional_sites": "Fe 0.7029 0.7907 0.1552; O 0.1154 0.0324 0.1611; O 0.9281 0.4323 0.2195; O 0.2995 0.5308 0.1516; O 0.5520 0.1177 0.2262; O 0.2573 0.8344 0.0551; O 0.3819 0.1954 0.0570; C 0.9539 0.9370 0.1586; C 0.8370 0.5714 0.1935; C 0.4538 0.6358 0.1510; C 0.6100 0.9921 0.1973; C 0.4080 0.9689 0.0628; C 0.1626 0.2746 0.0429; C 0.7160 0.6877 0.0790; C 0.6377 0.9126 0.0782; H 0.0799 0.1824 0.0092; H 0.1776 0.4545 0.0345; H 0.0759 0.2525 0.0758; H 0.6048 0.5494 0.0667; H 0.8826 0.6606 0.0737; H 0.7453 0.0523 0.0727"}, "gas": {"Fe(C4H6O2)(CO)4": {"search": "The learned potential OrbMol-v2 relaxed 64 shaken starts, with any groups turned, and no other isomer tried. DFT relaxed the shape that it has in the crystal's start, and the potential's lowest. They ended within 0.3 kJ/mol.", "ligand_atoms_at_bonding_distance": "Fe has 6 C", "dipole_D": 1.91, "structure_Å": "Fe -0.451 -0.480 -0.454; O -2.259 -2.260 1.048; O -1.169 -1.921 -2.913; O 1.307 1.145 -2.196; O -2.168 1.860 0.060; O 2.473 1.125 0.621; O 1.161 1.453 2.452; C -1.549 -1.557 0.463; C -0.882 -1.349 -1.945; C 0.673 0.525 -1.458; C -1.496 0.937 -0.143; C 1.578 0.746 1.366; C 1.833 2.718 2.649; C 1.215 -1.509 0.305; C 0.816 -0.517 1.236; H 2.909 2.558 2.805; H 1.371 3.157 3.539; H 1.690 3.365 1.773; H 2.111 -1.333 -0.293; H 0.985 -2.556 0.504; H 0.253 -0.792 2.130"}}}, "run_times": ["r²SCAN single point on a molecule, to choose its spin, in VASP (21 atoms): 56 s on 16 vCPUs (Intel Xeon).", "rev-vdW-DF2 relaxation of a crystal and its cell in VASP (84 atoms): 3,034 s on 16 vCPUs (AMD EPYC).", "single points on a crystal, up to r²SCAN+rVV10, in VASP (84 atoms): 926 s on 16 vCPUs (AMD EPYC).", "single points on a crystal, up to PBE0, in VASP (84 atoms): 9,662 s on 32 vCPUs (AMD EPYC).", "rev-vdW-DF2 single point on a molecule in its crystal's shape, in VASP (21 atoms): 95 s on 16 vCPUs (AMD EPYC).", "a search of a molecule's shapes, with the learned potential OrbMol-v2 (21 atoms): 84 s on 8 vCPUs (Intel Xeon).", "rev-vdW-DF2 relaxation of a molecule in VASP, 2 runs (21 atoms): 1,097 to 1,136 s each on 16 vCPUs (AMD EPYC, Intel Xeon).", "single points on a molecule, up to r²SCAN+rVV10, in VASP (21 atoms): 256 s on 16 vCPUs (AMD EPYC).", "single points on a molecule, up to PBE0, in VASP (21 atoms): 200 s on 16 vCPUs (AMD EPYC)."]}